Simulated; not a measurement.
{"formula": "Mg6ZrO8", "space_group": "Fm-3m", "property": "point defect", "of": {"defect": "Li on Mg's site"}, "method": {"name": "HSE06 supercell at one k-point, with the atoms held where r²SCAN left them after a search in PBEsol, and corrected for its size", "program": "VASP 6.6.1, with our DFT code for the band gap and the permittivities, and pydefect 0.10.1 for the correction", "known_error": "Only two deep acceptors' levels were checked, which were 0.06 and 0.13 eV deeper than measured; it binds localised holes less deeply than our study in r²SCAN, by up to 2 eV in the widest gaps."}, "notes": ["Charges from +1 to −1 were calculated, in a supercell of 90 atoms whose images lie 10.5 Å apart. There, at one mean-value k-point, away from Γ, VASP relaxed ten defect structures with PBEsol, and then, with r²SCAN, the best at each charge that the defect held. A relaxation stops, often at its first step in the second functional, once it is predicted to gain under 4 meV more in the first or 8 meV in the second, and that gain is counted. One that runs out of steps may have up to 50 meV left. The size correction (after Kumagai and Oba) uses a static permittivity of 12.2.", "Only the nearest neighbours are listed, so longer bonds may be left out.", "The remaining notes are on the crystal's structure and ground state.", "The gap in r²SCAN is typically 20 to 30% too narrow, by our tests."], "caution": "Some of these results are doubtful; see the notes after them.", "values": {"host_band_gap_eV": 6.21, "stable_charges": [0, -1], "further_charges_may_be_stable": true, "transition_levels": [{"charges": "0/-1", "above_valence_band_eV": null, "below_conduction_band_eV": null}]}, "structure": {"cell": {"a": 8.577}, "sites": [["Mg", "24d", 0, 0.25, 0.25], ["Zr", "4a", 0, 0, 0], ["O", "8c", 0.25, 0.25, 0.25], ["O", "24e", 0.2404, 0, 0]], "relaxed_in": "r²SCAN", "starting_structure": "a guess, made by putting other elements into a structure that a learned potential had relaxed, and scaling its cell"}, "ground_state": {"method": "r²SCAN", "program": "our DFT code", "energy_above_hull_meV_per_atom": 139, "magnetic_order": "none"}, "notes_on_the_results": {"notes": ["The perfect crystal gains by a distortion that a defect or a carrier set off in another calculation, so it is probably unstable at 0 K, and these numbers are for the undistorted form.", "VASP then ran HSE06 on two of the defect's structures and on the perfect cell, with the atoms held. Those are the states that were stable in r²SCAN or might become so, and the hybrid hasn't tested any other charge. The valence-band top is the perfect cell's highest level, moved by r²SCAN's step from its k-point to the true top, and the gap of 6.2 eV is HSE06's by our DFT code.", "As the Fermi level rises through the gap, the defect's charge goes from 0 to −1. (0/−1) isn't settled: at a charge of 0, the study in r²SCAN, with self-interaction taken out, traps its hole, and the hybrid binds it less than that study does, and by under 0.6 eV if at all, on a structure from that study. It isn't known whether the defect can turn positive.", "Counting from the valence-band top, the study from r²SCAN's energies, in the same gap, has (0/−1) at 1.13 eV. That study's energy at a charge of 0 isn't plain r²SCAN's, whose self-interaction tends to spread a carrier. The trapped hole's energy is taken from its orbital, as calculated in the same structure without that carrier.", "At a charge of −1, it has 6 O at 2.19 to 2.27 Å, where Mg had 6 O at 2.15 Å.", "With self-interaction taken out, the study in r²SCAN traps a hole 1.13 eV from the valence-band top, at a charge of 0. Methods can differ by half an eV or more on such a carrier, even on one structure.", "These further numbers aren't settled. A state at a charge of 0 isn't counted, since a carrier is bound less than in r²SCAN with its self-interaction taken out. If it is counted, then by HSE06's own states, at 0 and −1, (0/−1) lies 0.48 eV above the valence-band top.", "No starting structure put a second hole into the first one's distortion, so a state with two may lie lower than any here, which would deepen its level or add one.", "HSE06 often makes so wide a gap too narrow, by a few tenths of an eV or, in the widest, by over 2 eV, so levels may lie further from one edge or both than is given, and one just inside the true gap may be missed."]}, "run_times": {"this_property": ["Our DFT code, r²SCAN single point (15 atoms, 4×4×4 k-mesh): 4 s on 4 vCPUs (AMD EPYC).", "Our DFT code, HSE06 single point with band energies (15 atoms, 3×3×3 k-mesh, bands at 1 k-point): 13 s on 16 vCPUs (AMD EPYC).", "Our DFT code, r²SCAN single point with band energies (15 atoms, 5×5×5 k-mesh, bands at 4 k-points): 6 s on 4 vCPUs (AMD EPYC).", "Our DFT code, r²SCAN DFPT Γ-point phonons, permittivity and Born charges with their ground state (15 atoms, 4×4×4 k-mesh, further k-points of its own for the field's response): 17 s on 16 vCPUs (AMD EPYC).", "pydefect, finite-size charge corrections, 17 runs: 2 to 3 s each on 4 vCPUs, summing to 37 s.", "Its runs, timed or not, include those on the perfect crystal, and the semilocal search for the defect's structures."]}}